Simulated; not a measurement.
{"formula": "Nb3Ru3Pd2", "space_group": "Pmmm", "property": "optical response and colour of a metal", "method": {"name": "r²SCAN", "program": "dft", "known_error": "In our tests on 21 metals, its reflectance near 633 nm missed the measured one by 4 percentage points in the median, but by 19 to 28 in copper, TiN and AuAl₂, and in an earlier test by 38 in VN."}, "notes": ["The spectrum is that of independent particles, without local fields or spin–orbit coupling. The free electrons' damping isn't calculated, but taken as 0.1 eV. The transitions between bands are smeared by 0.1 eV, and their lifetimes, which would smooth peaks and dips, are left out.", "A reflectance is a flat surface's at normal incidence, and the colour is that of its mirror reflection in daylight. They and ε are means over polarisations. The film is free-standing and has that mean ε, and the sunlight is AM1.5G. The sphere is far smaller than the wavelength, and a value for a range is a mean over photon energy. The dip is the lowest clear local minimum from 390 to 750 nm, and its place is only rough.", "The lowest plasmon is taken as the first energy at which ε₁ rises through zero with an ε₂ under 2, or under 5 if that zero is sharp. The strongest peak of energy loss can lie far higher. Over 8 eV ε₁ often grazes zero, so the plasmon can be many eV wide, and another zero could have counted. Its energy hasn't been tested against measurement."], "structure": {"cell": {"a": 3.886, "b": 3.936, "c": 8.02}, "sites": [["Nb", "1a", 0, 0, 0], ["Nb", "2r", 0, 0.5, 0.2733], ["Ru", "1c", 0, 0, 0.5], ["Ru", "1f", 0.5, 0.5, 0], ["Ru", "1h", 0.5, 0.5, 0.5], ["Pd", "2s", 0.5, 0, 0.2564]], "relaxed_in": "r²SCAN", "starting_structure": "a calculated one from the Alexandria database"}, "values": {"unscreened_plasma_energy_of_free_electrons_eV": 5.17, "least_unscreened_plasma_energy_over_polarisations_eV": 4.52, "polarisation_of_plasmon_and_onset": "along a", "lowest_plasmon_eV": 9.73, "interband_onset_eV": null, "reflectance_percent": {"450 nm": 59, "550 nm": 65, "633 nm": 64, "650 nm": 64}, "permittivity_at_633_nm": {"ε1": -0.42, "ε2": 38}, "dip_in_reflectance": {"wavelength_nm": 440, "reflectance_percent": 58}, "interband_ε2": {"0.5 eV": 86, "0.75 eV": 61, "1 eV": 48, "1.25 eV": 44, "1.5 eV": 40, "2 eV": 38, "3 eV": 25, "5 eV": 12}, "plasmonic_quality_−ε1/ε2_at_633_nm": 0.01, "colour_CIELAB": {"L*": 84, "a*": -2, "b*": 4, "C*": 4}, "sunlight_absorbed_by_an_opaque_piece_percent": 34, "daylight_through_a_10_nm_film_percent": 12, "width_of_hyperbolic_range_eV": 0.0, "absorption_of_a_small_sphere_in_water_um2_per_um3": {"400 to 700 nm": 9.1, "700 to 1350 nm": 3.3}, "mean_interband_ε2_from_800_to_2500_nm": 53}, "ground_state": {"method": "r²SCAN", "program": "dft", "energy_above_hull_meV_per_atom": 99, "magnetic_order": "none"}, "notes_on_the_results": {"notes": ["The free electrons' plasma energy is 5.17 eV (5.5 along a, 5.4 along b and 4.5 along c). The plasmon is given for light polarised along a, where the crystal conducts best. That polarisation's ε₁ first rises through zero at 1.31 eV, but with an ε₂ of 42 that is too damped to count as a plasmon. The lowest zero that is sharp, or has little loss, is the plasmon at 9.73 eV.", "For light polarised along a, the ε₂ of the transitions between bands is already over 1 at 0.3 eV, the lowest energy that is looked at, so no onset is given. A clear window, in which it stays under 1 just above the plasmon, is looked for only where the plasmon lies under 5 eV.", "At 633 nm, by axis, ε is −4.1 + 33i along a, −1.5 + 40i along b and 4.3 + 41i along c.", "The absorption of a small sphere of it in water has no strong, clear peak between 0.5 and 5 eV, but rises to 40 μm² per μm³ by 5 eV. The sphere's plasmon needs ε₁ near −3.5 and a small ε₂.", "From 1.15 eV to 2.06 eV, ε₁ is negative for one polarisation and positive for another, and that is the widest of several such stretches. But to count as hyperbolic it has to be larger in size than ε₂ in both, and no such range is 0.05 eV wide. Within that stretch it comes nearest at 1.93 eV, where ε is −3.9 + 33i along a, −0.90 + 40i along b and 4.7 + 41i along c."]}, "run_times": {"this_property": ["r²SCAN single point with independent-particle optics (8 atoms, 486 k-points, 142 bands, k·p interpolation between the k-points): 2.6 min on 4 vCPUs (Intel Xeon)."]}}